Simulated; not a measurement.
{"formula": "Ba7Au4Zn", "space_group": "Cm", "property": "plasma frequency and Fermi velocity", "method": {"name": "r²SCAN", "program": "The DFT code and BoltzTraP2 26.3.1", "known_error": "In our tests on 28 metals, its plasma frequencies missed the measured ones by 13% in the median and were mostly too high, most of all in the magnets Fe and FeSn, at 1.7 and 2.6 times the measured."}, "notes": ["BoltzTraP2 interpolated the bands from 845 irreducible k-points. The sums over the Fermi surface are at 300 K, without spin–orbit coupling. The plasma frequency is Drude's, unscreened. All electrons are taken to have one mean free path λ, which isn't calculated. Correlations that make electrons heavier are left out.", "These are the figures of the magnetic order that is given, and can change much with that order."], "caution": "The crystal's structure or ground state is in some doubt; see the notes after the results.", "values": {"plasma_frequency_eV": 1.86, "rms_fermi_velocity_1e5_m_per_s": 2.92, "resistivity_times_mean_free_path_1e-16_ohm_m2": 44.1, "lowest_plasma_frequency_eV": 1.74, "highest_plasma_frequency_eV": 2.03, "resistivity_times_mean_free_path_along_best_axis_1e-16_ohm_m2": 36.3, "resistivity_times_mean_free_path_along_worst_axis_1e-16_ohm_m2": 50.9, "spin_polarisation_of_current_percent": -1}, "structure": {"cell": {"a": 15.758, "b": 4.565, "c": 14.225, "beta": 103.84}, "sites": [["Ba", "2a", 0, 0, 0], ["Ba", "2a", 0.0814, 0, 0.574], ["Ba", "2a", 0.2877, 0, 0.4324], ["Ba", "2a", 0.3887, 0, 0.7367], ["Ba", "2a", 0.5398, 0, 0.2796], ["Ba", "2a", 0.6964, 0, 0.8369], ["Ba", "2a", 0.7776, 0, 0.1392], ["Au", "2a", 0.0423, 0, 0.7876], ["Au", "2a", 0.1562, 0, 0.2072], ["Au", "2a", 0.3403, 0, 0.968], ["Au", "2a", 0.7425, 0, 0.6074], ["Zn", "2a", 0.9228, 0, 0.3691]], "relaxed_in": "r²SCAN", "starting_structure": "a calculated one from the Alexandria database"}, "ground_state": {"method": "r²SCAN", "program": "dft", "energy_above_hull_meV_per_atom": 46, "magnetic_order": "ferromagnetic", "kind_of_order_is_decided_in_this_method": false}, "notes_on_the_results": {"notes": ["The plasma frequency is 2.03 eV at 6° from the normal to the bc plane, 1.80 at 6° from c and 1.74 along b, with a root mean square of 1.86.", "The resistivity times λ is 36.3 × 10⁻¹⁶ Ω m² at 4° from the normal to the bc plane, 48.0 at 4° from c and 50.9 along b, with a harmonic mean of 44.1.", "The mean plasma frequency is 1.31 eV for the majority spin and 1.32 eV for the minority spin, which add in squares. In these sums the two spins have 0.34 and 0.30 states per eV and atom, with root-mean-square velocities of 2.84 and 3.01 × 10⁵ m/s. With one relaxation time, the current's spin polarisation is 1%, in favour of the minority spin.", "The remaining notes are on the crystal's structure and ground state.", "The magnetic order is undecided, since no order with opposed spins was tried. DFT often gives a metal weak moments that the real one lacks, so this one's may not be real."]}, "run_times": {"this_property": ["r²SCAN single point with band energies, 8 runs (12 atoms, 225 k-points, spin-polarised): from 3.4 min (bands at 50 k-points) to 5.2 min (bands at 320 k-points) on 16 vCPUs (AMD EPYC), summing to 35 min.", "BoltzTraP2, band interpolation and Boltzmann transport, 4 runs (12 atoms, 16 bands): from 4 s (348 irreducible k-points) to 8 s (845 irreducible k-points) on 4 vCPUs, summing to 22 s.", "Together these used 9.4 vCPU-hours."]}}